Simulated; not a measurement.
{"formula": "C12H14CuO7P2", "space_group": "C2/c", "property": "band gap", "method": {"name": "HSE06, without phonons or spin–orbit coupling", "program": "dft", "known_error": "In our tests on nine magnetic oxides of copper, HSE06's gap was always wider than the measured one, by 1.4 eV on average."}, "notes": ["Excitations within a partly filled d shell can absorb light far below this gap.", "Coordinates of k are in the reciprocal axes of the conventional cell.", "The remaining notes are on the crystal's structure and ground state.", "r²SCAN binds monovalent Cu in oxides too weakly against divalent Cu and the metal, by about 0.1 eV for each Cu atom in our test against measurement. So it makes Cu₂O unstable against CuO and Cu, though the real one is stable.", "r²SCAN+rVV10 can choose the wrong magnetic order, or give one to a crystal that really has none."], "structure": {"cell": {"a": 31.283, "b": 5.812, "c": 7.645, "beta": 98.97}, "sites": [["Cu", "4a", 0, 0, 0], ["H", "8f", 0.0255, 0.2619, 0.2716], ["H", "8f", 0.0556, 0.3775, 0.5101], ["H", "8f", 0.1122, 0.0549, 0.1931], ["H", "8f", 0.1429, 0.4099, 0.4583], ["H", "8f", 0.189, 0.1084, 0.1661], ["H", "8f", 0.22, 0.5339, 0.9351], ["H", "8f", 0.2433, 0.1861, 0.7873], ["C", "8f", 0.1226, 0.27, 0.8288], ["C", "8f", 0.1359, 0.0727, 0.7476], ["C", "8f", 0.1531, 0.4361, 0.8962], ["C", "8f", 0.1792, 0.0433, 0.7322], ["C", "8f", 0.1965, 0.4048, 0.8816], ["C", "8f", 0.2095, 0.2094, 0.799], ["P", "8f", 0.0661, 0.3122, 0.8374], ["O", "4e", 0, 0.1578, 0.25], ["O", "8f", 0.0405, 0.2779, 0.6534], ["O", "8f", 0.0523, 0.1595, 0.9796], ["O", "8f", 0.0634, 0.4261, 0.3856]], "relaxed_in": "r²SCAN+rVV10", "starting_structure": "a measured one from the Crystallography Open Database"}, "values": {"band_gap_eV": 3.75, "gap_type": "indirect", "valence_top_at": "zone-boundary point k = (1, 0, 0)", "conduction_bottom_at": "zone-boundary point k = (0.5, 0.5, −0.5)", "least_direct_gap_eV": 3.79, "least_direct_gap_at": "zone-boundary point k = (1, 0, 0)", "sizes_of_the_largest_moments_within_atomic_spheres_μB": {"Cu": 0.8}}, "ground_state": {"method": "r²SCAN+rVV10", "program": "dft", "energy_above_hull_meV_per_atom": 132, "band_gap_eV": 1.35, "magnetic_order": "antiferromagnetic"}, "notes_on_the_results": {"notes": ["The remaining notes are on the crystal's structure and ground state.", "Its volume ends 6% smaller than in the measured structure from which it began. The calculation leaves out thermal and zero-point expansion."]}, "run_times": {"this_property": ["HSE06 single point with band energies (72 atoms, 15 k-points, bands at 5 k-points, spin-polarised): 77 s on 32 vCPUs (AMD EPYC)."]}}